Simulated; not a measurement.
{"formula": "CsCrP2O7", "space_group": "P2_1/c", "property": "surface energy and band edges", "of": {"face": "(1 0 0)", "termination": "O, with O at 0.82 Å beneath it as cut"}, "method": {"name": "r²SCAN+U (U = 1 eV on Cr) on a slab, with HSE06 for the band edges that are marked so", "program": "dft", "known_error": "Magnets with a gap are untested, and on ten faces of other crystals ionisation energies were on average 0.8 eV too low in r²SCAN and 0.4 eV off in HSE06, and up to 1.7 and 1.1 too low. No slab in those tests had a U."}, "notes": ["The slab was started in the crystal's magnetic order, and no other was tried at the face.", "The band edges are the crystal's own, and leave out the face's states in the gap.", "The moments are sizes, for each element's outermost atoms, however deep those lie. Each is within a sphere whose radius is about 0.4 of its atom's shortest bond, so a change in that bond at the face changes the value by that alone.", "The cut isn't flat, but goes round some atoms.", "The cut breaks 19.4 Cs–O (2.94 to 3.35 Å) and 4.8 Cr–O (2.02 Å) bonds per nm², for the two new faces together.", "With a U, the d or f electrons at a face may have several states, and no other was sought.", "The slab is bare and stoichiometric. A learned potential (PET-OMat) chose its cut and starting positions, from which r²SCAN+U relaxed it, with its middle held. A reconstruction may have been missed.", "The remaining notes are on the crystal's structure and ground state.", "In our tests on oxides, the gap in r²SCAN with a U missed measured ones by 0.5 eV on average, and was about as often too wide as too narrow.", "r²SCAN+U can choose the wrong magnetic order, or give one to a crystal that really has none."], "structure": {"cell": {"a": 7.689, "b": 9.898, "c": 8.348, "beta": 104.98}, "sites": [["Cs", "4e", 0.197, 0.2049, 0.04], ["Cr", "4e", 0.2407, 0.6016, 0.2592], ["P", "4e", 0.1292, 0.5947, 0.8335], ["P", "4e", 0.4232, 0.6264, 0.6827], ["O", "4e", 0.0173, 0.0031, 0.7673], ["O", "4e", 0.0935, 0.738, 0.7652], ["O", "4e", 0.1548, 0.5846, 0.0172], ["O", "4e", 0.3151, 0.5459, 0.7964], ["O", "4e", 0.318, 0.6022, 0.5059], ["O", "4e", 0.3889, 0.0668, 0.7698], ["O", "4e", 0.434, 0.7255, 0.2361]], "relaxed_in": "r²SCAN+U (U = 1 eV on Cr)", "starting_structure": "a calculated one from the Materials Project", "slab": {"atoms": 132, "thickness_A": 22.3, "surface_cell": {"a": 8.35, "b": 9.9, "gamma": 90.0}}}, "values": {"surface_energy_J_per_m2": 0.61, "ionisation_energy_eV": 6.97, "electron_affinity_eV": 3.61, "ionisation_energy_hse06_eV": 7.98, "electron_affinity_hse06_eV": 3.06, "gap_at_face_eV": 2.48, "filled_surface_states_above_valence_top_eV": 0.26, "empty_surface_states_below_conduction_bottom_eV": 0.62, "tensile_surface_stress_averaged_over_directions_N_per_m": 1.5, "outer_atoms_move_out_from_slab_middle_A": {"O": -0.27}, "moment_within_spheres_of_topmost_atoms_μB": {"Cr": 2.36}, "their_moment_within_spheres_in_the_crystal_μB": {"Cr": 2.42}}, "ground_state": {"method": "r²SCAN+U", "program": "dft", "energy_above_hull_meV_per_atom": 0, "magnetic_order": "antiferromagnetic"}, "run_times": {"this_property": ["The learned potential PET-OMat, first guess at the structure, which DFT may not use (44 atoms): 16 s on 4 vCPUs (AMD EPYC).", "The learned potential PET-OMat, screening and relaxations of candidate slabs, 4 runs: from 3.2 min (at most 96 atoms, 1 face) to 22 min (at most 200 atoms, 7 faces) on 16 vCPUs, summing to 38 min.", "r²SCAN+U relaxation in a fixed cell, 6 runs (spin-polarised, cell with vacuum): from 78 s (88 atoms, 4 k-points, 6 steps) to 5.1 min (132 atoms, 6 k-points, 7 steps) on 16 vCPUs (AMD EPYC), summing to 17 min.", "r²SCAN+U single point, 12 runs (spin-polarised): from 31 s (88 atoms, 2 k-points, cell with vacuum) to 3.7 min (132 atoms, 9 k-points, cell with vacuum) on 16 vCPUs, summing to 19 min.", "r²SCAN+U single point with band energies, 5 runs (spin-polarised): from 17 s (44 atoms, 8 k-points, bands at 1 k-point) to 7.7 min (132 atoms, 6 k-points, bands at 17 k-points, cell with vacuum) on 16 vCPUs (AMD EPYC), summing to 22 min.", "HSE06 single point with band energies (44 atoms, 8 k-points, bands at 4 k-points, spin-polarised): 2.0 min on 16 vCPUs (AMD EPYC).", "HSE06 single point, 3 runs (88 atoms, spin-polarised, cell with vacuum): from 3.1 min (2 k-points) to 6.6 min (4 k-points) on 16 vCPUs (AMD EPYC), summing to 16 min.", "Together these used 30 vCPU-hours.", "These runs were for 3 cuts of its faces together."]}}